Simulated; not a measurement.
{"material": "amorphous SiO₂/largely crystalline HfO₂ with an oxide layer of 75% Ce and 25% Al", "family": "dipole layers between amorphous silica and largely crystalline hafnia", "design": {"dopant": "Al", "codopant": "Ce", "share": 75}, "added_cations_1e14_per_cm2": {"Al": 1.81, "Ce": 5.44}, "method": "Learned potentials made this structure. NEP89 quenched the two films, and PET-MAD relaxed them, and then, with every mass set to 25 u, melted the middle of the stack at 5000 K, held it at 3200 K for 4.5 ps, cooled it to 1400 K in 9 ps and then to 100 K, and relaxed it. r²SCAN at 500 eV (PAW, Γ point, dipole correction) then relaxed it for up to 12 steps, towards 0.12 eV/Å. Atoms tagged 0 stayed where the potentials put them, and those tagged 2 moved as one body. The undoped stacks' and crystalline oxides' values were calculated beforehand in the DFT code, with the same PAW files. A threshold shift is the vacuum step of a blank, which is the same stack with a layer of HfO₂, less this stack's.", "check_against_measurements": "This method missed its check: for six elements, differences between mean shifts were 0.32 V off, where 0.25 was allowed and predicting no change gives 0.44. That supports a large change's direction, and not its size. The other quantities are unchecked. Measured with Al alone, in other stacks: +40 mV for each 10¹⁴/cm² (Suarez-Segovia et al., IEEE Electron Device Letters), and +0.12 V for 0.56 nm of its oxide (Zheng et al., IEEE Transactions on Electron Devices, 2022). No measured shift was compared for Ce.", "limits": "There is no silicon channel, gate metal or fixed charge, and the layer was put at the interface by hand. The potentials have no explicit long-range electrostatics. PET-MAD's energies favour large dipoles more than r²SCAN's do, so it probably exaggerates differences between layers. The slab's free faces can set its gap. The melt's height is fixed by an assumed volume for each oxide, which the added thickness mostly repeats.", "note": "This is one small glass. Its step scatters from glass to glass by 0.6 to 1.2 V, depending on the layer, so only the mean of many is a prediction. A state's shares are as the DFT code divides it among the atoms, and another division would give other shares.", "zero_of_the_shifts": "The blank only adds HfO₂ to HfO₂, which should shift nothing, yet its vacuum step lies 0.26 ± 0.05 V from that of the stack with no layer, for an unknown cause. So the zero of these shifts is unsure by about that much, and those from the blank were mostly more negative than the measured ones.", "threshold_shift_of_all_cells_V": {"mean": -0.369, "standard_error": 0.062, "cells": 121, "mean_from_the_stack_with_no_layer": -0.102}, "left_out_of_the_mean_because": "the gap was under 0.2 eV", "r2SCAN": {"vacuum_step_hafnia_less_silica_eV": 0.316, "slab_gap_eV": 0.063, "highest_filled_state_shares": {"Si": 0.0, "O": 0.95, "Hf": 0.04, "Al": 0.01, "Ce": 0.0}, "lowest_empty_state_shares": {"Si": 0.0, "O": 0.03, "Hf": 0.0, "Al": 0.0, "Ce": 0.97}, "threshold_shift_V": -1.921, "largest_force_left_eV_per_angstrom": 0.749, "dopants": {"Al": {"effective_coordination_number": 4.22, "oxygen_bond_angstrom": 1.799, "share_of_its_oxygens_on_Si": 0.33, "share_of_its_oxygens_on_Hf": 0.56}, "Ce": {"effective_coordination_number": 4.83, "oxygen_bond_angstrom": 2.207, "share_of_its_oxygens_on_Si": 0.5, "share_of_its_oxygens_on_Hf": 0.46}}, "Si_O_Si_bridges": 36, "oxygens_on_one_Si": 24, "O_O_bonds": 0}, "structure_from_the_learned_potentials": {"cell_angstrom": [10.5, 10.5, 30.0], "elements": "Si Si O O Si O O Si O Si Si Si O O O O Si Si O O O O Si O O O O O Si O Si O O O O O Si O Si O Si O O O O O O O O O Si O Si Si Si Si O Si O O O O O Si Si O O O O O O Si O Hf O Hf O O O O O O O O O Hf O Hf Hf O O O O O O Hf Hf O Hf Hf O O O O O O Hf Hf O Hf Hf Hf O O Hf O Hf O O Hf O Hf O O Hf Hf O Hf O O O O O O Hf O O O O Hf O Hf O O O O O Al O Ce O O O Ce O O Ce O O O Ce Al Ce O Ce O O", "tags": "01100001000110100010110101011010010101101011100000010111000111101101010122212111112121121221121211112112222111212221222222221211222111221122111111111111111111111111111", "positions_angstrom": [[4.136, 7.156, 6.676], [6.798, 1.369, 11.576], [6.073, 2.14, 12.819], [8.192, 3.64, 8.994], [0.783, 10.255, 6.328], [3.46, 0.611, 9.36], [5.888, 6.121, 8.894], [3.854, 6.222, 17.45], [10.328, 5.417, 8.272], [1.398, 2.364, 6.821], [1.23, 7.497, 6.247], [3.459, 1.078, 15.674], [9.636, 9.811, 15.193], [1.045, 3.868, 6.397], [10.233, 2.418, 19.153], [9.166, 0.664, 9.193], [3.33, 0.616, 7.752], [4.938, 7.411, 9.291], [1.183, 4.444, 12.278], [4.761, 0.127, 7.213], [0.784, 0.587, 10.735], [8.693, 4.864, 11.298], [5.347, 4.935, 7.872], [1.712, 9.445, 12.689], [4.253, 4.158, 8.781], [3.276, 1.273, 14.036], [7.31, 9.97, 7.429], [9.71, 9.336, 12.133], [0.49, 10.341, 12.223], [4.71, 5.647, 6.556], [8.779, 3.494, 10.486], [0.608, 2.029, 8.202], [0.932, 1.259, 5.692], [4.107, 0.073, 11.784], [3.703, 7.352, 8.234], [3.648, 5.365, 16.145], [5.804, 9.42, 7.497], [9.866, 2.935, 15.401], [1.859, 5.758, 11.617], [8.168, 1.87, 7.047], [0.02, 1.51, 9.635], [9.794, 10.191, 6.924], [2.581, 6.573, 18.361], [5.522, 4.197, 11.242], [3.139, 5.2, 10.786], [0.265, 6.257, 5.803], [1.03, 7.616, 7.876], [5.348, 8.243, 6.429], [2.071, 10.156, 7.346], [5.714, 8.797, 9.001], [7.937, 3.423, 7.42], [10.293, 2.928, 10.376], [8.584, 0.428, 7.671], [4.256, 1.113, 10.625], [5.724, 3.74, 12.819], [4.152, 4.069, 10.395], [6.418, 3.913, 7.244], [10.377, 4.962, 6.71], [2.784, 7.264, 5.819], [4.631, 7.538, 10.843], [9.721, 9.024, 18.816], [8.07, 2.299, 11.282], [4.382, 3.958, 13.666], [0.256, 6.779, 9.041], [1.106, 3.236, 18.807], [7.91, 7.086, 12.407], [2.973, 2.084, 7.123], [9.424, 7.659, 9.468], [0.846, 8.879, 5.476], [1.997, 3.648, 14.771], [8.918, 4.305, 6.466], [8.193, 5.493, 12.714], [3.48, 0.454, 24.459], [10.1, 7.452, 22.996], [5.966, 2.203, 22.696], [8.738, 5.741, 20.331], [5.964, 5.702, 22.703], [7.324, 7.446, 20.72], [4.13, 2.462, 16.178], [7.415, 0.439, 20.35], [9.907, 0.572, 17.358], [2.005, 3.967, 19.996], [0.715, 9.201, 22.704], [4.67, 9.155, 19.037], [0.712, 5.703, 22.709], [3.158, 9.134, 20.381], [7.168, 10.318, 11.737], [2.187, 2.203, 24.088], [0.594, 0.317, 19.151], [8.729, 3.951, 24.464], [8.689, 2.208, 22.5], [7.227, 8.855, 18.606], [9.875, 0.38, 20.783], [3.442, 2.21, 22.504], [7.299, 2.445, 18.737], [10.1, 3.952, 22.993], [3.33, 2.086, 20.373], [4.567, 7.28, 20.77], [8.631, 9.459, 17.05], [8.595, 2.34, 20.38], [5.965, 9.202, 22.701], [2.324, 6.812, 12.718], [9.776, 4.045, 20.933], [3.441, 9.2, 22.507], [3.478, 3.952, 24.462], [8.687, 5.701, 22.508], [2.186, 5.701, 24.093], [5.964, 7.36, 19.235], [4.66, 5.478, 18.732], [8.434, 9.138, 20.421], [2.186, 9.201, 24.091], [0.071, 1.094, 15.521], [8.729, 0.455, 24.454], [8.727, 7.452, 24.466], [7.435, 9.201, 24.088], [1.9, 0.838, 16.105], [10.103, 0.453, 22.987], [6.287, 3.951, 24.514], [3.437, 5.701, 22.506], [7.437, 2.203, 24.084], [3.477, 7.451, 24.461], [4.853, 0.453, 22.99], [6.29, 0.454, 24.514], [1.037, 3.951, 24.52], [3.124, 5.727, 20.315], [7.435, 5.701, 24.091], [6.949, 10.458, 16.701], [6.034, 3.931, 19.347], [1.04, 0.453, 24.514], [1.037, 7.454, 24.524], [6.287, 7.453, 24.516], [7.157, 5.66, 18.896], [4.608, 0.51, 20.837], [2.11, 0.406, 20.637], [4.849, 3.952, 22.989], [8.689, 9.198, 22.506], [4.712, 2.33, 18.918], [1.629, 9.064, 19.0], [0.715, 2.204, 22.701], [4.85, 7.45, 22.99], [7.317, 3.926, 20.811], [5.726, 8.864, 15.901], [9.868, 7.598, 20.93], [1.97, 7.319, 20.702], [3.526, 2.607, 10.898], [0.342, 1.076, 13.307], [9.331, 5.578, 13.854], [3.684, 3.881, 15.301], [0.996, 4.12, 17.493], [3.679, 8.551, 12.575], [4.35, 10.322, 16.182], [5.009, 7.376, 17.122], [0.139, 7.022, 15.595], [5.928, 0.516, 18.756], [5.798, 1.47, 10.268], [2.032, 1.875, 18.669], [9.47, 7.876, 14.215], [7.722, 8.122, 15.74], [5.092, 8.46, 14.129], [10.12, 6.168, 18.962], [0.259, 4.793, 15.64], [0.568, 7.587, 19.478], [2.099, 2.595, 12.91], [0.994, 6.473, 10.426], [8.084, 8.626, 10.806], [6.947, 4.66, 13.321], [4.517, 3.987, 20.857]]}, "structure_after_r2SCAN": {"cell_angstrom": [10.5, 10.5, 30.0], "elements": "Si Si O O Si O O Si O Si Si Si O O O O Si Si O O O O Si O O O O O Si O Si O O O O O Si O Si O Si O O O O O O O O O Si O Si Si Si Si O Si O O O O O Si Si O O O O O O Si O Hf O Hf O O O O O O O O O Hf O Hf Hf O O O O O O Hf Hf O Hf Hf O O O O O O Hf Hf O Hf Hf Hf O O Hf O Hf O O Hf O Hf O O Hf Hf O Hf O O O O O O Hf O O O O Hf O Hf O O O O O Al O Ce O O O Ce O O Ce O O O Ce Al Ce O Ce O O", "tags": "01100001000110100010110101011010010101101011100000010111000111101101010122212111112121121221121211112112222111212221222222221211222111221122111111111111111111111111111", "positions_angstrom": [[4.136, 7.156, 6.676], [6.804, 1.48, 11.57], [6.022, 2.241, 12.777], [8.192, 3.64, 8.994], [0.783, 10.255, 6.328], [3.46, 0.611, 9.36], [5.888, 6.121, 8.894], [3.567, 6.659, 17.326], [10.328, 5.417, 8.272], [1.398, 2.364, 6.821], [1.23, 7.497, 6.247], [3.208, 1.217, 15.04], [9.18, 10.246, 15.0], [1.045, 3.868, 6.397], [9.819, 3.1, 18.947], [9.166, 0.664, 9.193], [3.33, 0.616, 7.752], [4.938, 7.411, 9.291], [0.725, 5.019, 12.464], [4.761, 0.127, 7.213], [0.832, 0.502, 10.587], [8.844, 5.01, 11.144], [5.347, 4.935, 7.872], [1.889, 9.521, 12.546], [4.253, 4.158, 8.781], [2.966, 1.738, 13.489], [7.31, 9.97, 7.429], [9.823, 9.239, 12.009], [0.59, 10.281, 12.089], [4.71, 5.647, 6.556], [8.821, 3.563, 10.468], [0.608, 2.029, 8.202], [0.932, 1.259, 5.692], [4.405, -0.024, 11.732], [3.703, 7.352, 8.234], [3.609, 5.463, 16.274], [5.804, 9.42, 7.497], [10.248, 3.232, 14.463], [1.797, 5.943, 11.653], [8.168, 1.87, 7.047], [0.039, 1.494, 9.615], [9.794, 10.191, 6.924], [2.213, 7.063, 18.075], [5.343, 4.301, 11.233], [2.739, 4.813, 10.931], [0.265, 6.257, 5.803], [1.03, 7.616, 7.876], [5.348, 8.243, 6.429], [2.071, 10.156, 7.346], [5.714, 8.797, 9.001], [7.937, 3.423, 7.42], [10.329, 2.902, 10.42], [8.584, 0.428, 7.671], [4.295, 1.09, 10.627], [5.737, 3.864, 12.779], [4.008, 3.998, 10.398], [6.418, 3.913, 7.244], [10.377, 4.962, 6.71], [2.784, 7.264, 5.819], [4.551, 7.472, 10.818], [9.308, 9.811, 18.669], [8.055, 2.455, 11.31], [4.683, 4.3, 13.852], [0.256, 6.779, 9.041], [0.677, 3.906, 18.517], [7.766, 7.213, 12.037], [2.973, 2.084, 7.123], [9.407, 7.659, 9.403], [0.846, 8.879, 5.476], [2.133, 4.106, 14.495], [8.918, 4.305, 6.466], [8.188, 5.688, 12.472], [3.032, 1.186, 24.297], [9.652, 8.184, 22.834], [5.518, 2.934, 22.534], [8.351, 6.472, 20.166], [5.515, 6.433, 22.541], [6.9, 8.185, 20.588], [3.969, 2.398, 15.847], [6.97, 1.17, 20.183], [9.632, 1.232, 17.034], [1.577, 4.668, 19.69], [0.266, 9.932, 22.541], [4.23, 9.865, 18.765], [0.264, 6.434, 22.547], [2.763, 9.852, 20.195], [7.33, 10.466, 11.768], [1.739, 2.935, 23.926], [0.194, 1.032, 18.993], [8.28, 4.683, 24.302], [8.241, 2.939, 22.338], [6.814, 9.612, 18.488], [9.439, 1.125, 20.614], [2.994, 2.941, 22.342], [6.909, 3.159, 18.569], [9.651, 4.684, 22.831], [2.905, 2.822, 20.182], [4.129, 8.065, 20.61], [8.236, 10.152, 16.919], [8.197, 3.047, 20.222], [5.516, 9.933, 22.538], [2.523, 6.861, 12.71], [9.36, 4.764, 20.739], [2.992, 9.932, 22.345], [3.03, 4.683, 24.3], [8.238, 6.433, 22.345], [1.738, 6.432, 23.93], [5.564, 8.086, 19.125], [4.329, 6.216, 18.741], [8.011, 9.885, 20.288], [1.737, 9.932, 23.929], [-0.125, 1.38, 15.182], [8.28, 1.186, 24.292], [8.279, 8.184, 24.304], [6.987, 9.932, 23.926], [1.701, 1.007, 15.646], [9.655, 1.184, 22.825], [5.839, 4.682, 24.352], [2.989, 6.433, 22.344], [6.988, 2.935, 23.922], [3.029, 8.183, 24.299], [4.404, 1.184, 22.827], [5.841, 1.186, 24.352], [0.589, 4.682, 24.358], [2.698, 6.41, 20.151], [6.986, 6.432, 23.929], [6.47, 10.93, 16.396], [5.658, 4.636, 19.244], [0.592, 1.185, 24.352], [0.589, 8.186, 24.361], [5.838, 8.184, 24.354], [6.778, 6.372, 18.782], [4.163, 1.213, 20.614], [1.672, 1.14, 20.436], [4.401, 4.683, 22.826], [8.241, 9.93, 22.344], [4.3, 3.066, 18.735], [1.226, 9.762, 18.808], [0.267, 2.936, 22.538], [4.401, 8.182, 22.828], [6.887, 4.594, 20.709], [5.533, 9.2, 15.69], [9.456, 8.35, 20.756], [1.567, 8.014, 20.469], [3.5, 2.511, 10.9], [0.227, 1.045, 13.054], [9.099, 5.974, 13.771], [3.725, 4.047, 15.261], [0.486, 4.662, 17.118], [3.861, 8.601, 12.671], [3.969, 10.272, 15.002], [4.627, 7.862, 16.9], [0.043, 7.491, 15.202], [5.507, 1.236, 18.588], [5.836, 1.508, 10.232], [1.626, 2.554, 18.394], [8.972, 8.213, 14.243], [7.545, 8.493, 15.945], [5.658, 8.403, 13.894], [9.728, 6.907, 18.803], [0.383, 5.273, 15.092], [0.153, 8.318, 19.328], [1.536, 2.989, 12.72], [1.112, 6.673, 10.374], [8.145, 8.811, 10.659], [7.085, 4.694, 13.035], [4.052, 4.674, 20.705]]}, "run_times": ["melt and quench of 2 cells with the learned potential PET-MAD, 64 runs (167 atoms): 2,063 to 5,557 s each on 4 vCPUs (AMD EPYC, Intel Xeon).", "r²SCAN relaxation, 128 runs (167 atoms): 404 to 10,695 s each on 16 vCPUs (AMD EPYC, Intel Xeon).", "HSE06 single point, 3 runs (167 atoms): 471 to 1,102 s each on 16 vCPUs (AMD EPYC, Intel Xeon)."]}